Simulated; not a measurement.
{"material": "amorphous SiO₂/largely crystalline HfO₂ with an oxide layer of 50% Mo and 50% Zr", "family": "dipole layers between amorphous silica and largely crystalline hafnia", "design": {"dopant": "Zr", "codopant": "Mo", "share": 50}, "added_cations_1e14_per_cm2": {"Mo": 3.63, "Zr": 3.63}, "method": "Learned potentials made this structure. NEP89 quenched the two films, and PET-MAD relaxed them, and then, with every mass set to 25 u, melted the middle of the stack at 5000 K, held it at 3200 K for 4.5 ps, cooled it to 1400 K in 9 ps and then to 100 K, and relaxed it. r²SCAN at 500 eV (PAW, Γ point, dipole correction) then relaxed it for up to 12 steps, towards 0.12 eV/Å. Atoms tagged 0 stayed where the potentials put them, and those tagged 2 moved as one body. The undoped stacks' and crystalline oxides' values were calculated beforehand in the DFT code, with the same PAW files. A threshold shift is the vacuum step of a blank, which is the same stack with a layer of HfO₂, less this stack's.", "check_against_measurements": "This method missed its check: for six elements, differences between mean shifts were 0.32 V off, where 0.25 was allowed and predicting no change gives 0.44. That supports a large change's direction, and not its size. The other quantities are unchecked. No measured shift was compared for Mo. No measured shift was compared for Zr.", "limits": "There is no silicon channel, gate metal or fixed charge, and the layer was put at the interface by hand. The potentials have no explicit long-range electrostatics. PET-MAD's energies favour large dipoles more than r²SCAN's do, so it probably exaggerates differences between layers. The slab's free faces can set its gap. The melt's height is fixed by an assumed volume for each oxide, which the added thickness mostly repeats.", "note": "This is one small glass. Its step scatters from glass to glass by 0.6 to 1.2 V, depending on the layer, so only the mean of many is a prediction. A state's shares are as the DFT code divides it among the atoms, and another division would give other shares.", "zero_of_the_shifts": "The blank only adds HfO₂ to HfO₂, which should shift nothing, yet its vacuum step lies 0.26 ± 0.05 V from that of the stack with no layer, for an unknown cause. So the zero of these shifts is unsure by about that much, and those from the blank were mostly more negative than the measured ones. This layer's mean shift is negative from the blank and positive from the stack with no layer, so the calculation doesn't show which way it moves a threshold.", "threshold_shift_of_all_cells_V": {"mean": -0.153, "standard_error": 0.071, "cells": 123, "mean_from_the_stack_with_no_layer": 0.115}, "r2SCAN": {"vacuum_step_hafnia_less_silica_eV": -1.862, "slab_gap_eV": 1.666, "highest_filled_state_shares": {"O": 0.96, "Si": 0.03, "Hf": 0.0, "Zr": 0.0, "Mo": 0.0}, "lowest_empty_state_shares": {"O": 0.38, "Si": 0.0, "Hf": 0.02, "Zr": 0.02, "Mo": 0.59}, "threshold_shift_V": 0.166, "largest_force_left_eV_per_angstrom": 0.084, "dopants": {"Mo": {"effective_coordination_number": 3.98, "oxygen_bond_angstrom": 1.794, "share_of_its_oxygens_on_Si": 0.12, "share_of_its_oxygens_on_Hf": 0.41}, "Zr": {"effective_coordination_number": 5.49, "oxygen_bond_angstrom": 2.085, "share_of_its_oxygens_on_Si": 0.26, "share_of_its_oxygens_on_Hf": 0.52}}, "Si_O_Si_bridges": 44, "oxygens_on_one_Si": 8, "O_O_bonds": 0}, "structure_from_the_learned_potentials": {"cell_angstrom": [10.5, 10.5, 30.0], "elements": "O O O O O Si Si O O O O O O O Si O O Si O O O Si Si Si Si O O Si O O O Si O Si O O O O O O O Si O O O Si O Si O O Si Si O O Si O Si O O Si Si O O O Si O Si O O Si O Si O O O O Hf Hf O Hf Hf O O O O O O O O Hf O O Hf Hf O Hf O Hf Hf O O O Hf O Hf Hf O Hf O Hf O O O O Hf O Hf Hf O Hf O Hf O Hf O O O O O O O O O O O O O O O Hf Hf Hf O O Zr Mo O O O O O O O O O O Mo Mo O O Zr O O Mo O O O O O Zr O Zr", "tags": "0001000011000001111000010111010011111001001001101011111011010011100111102112122122111112222121222111112112221121221212221112111222121122212121121111111111111111111111111111", "positions_angstrom": [[8.595, 2.858, 5.262], [7.49, 2.323, 7.573], [4.572, 2.184, 7.857], [5.016, 3.95, 11.858], [8.938, 7.068, 8.514], [7.246, 3.088, 6.164], [4.482, 1.883, 6.268], [7.182, 4.684, 6.446], [7.751, 3.442, 11.9], [4.684, 0.066, 9.509], [0.291, 10.341, 7.927], [3.583, 8.041, 5.811], [9.866, 8.601, 6.221], [5.073, 6.066, 6.375], [10.054, 2.414, 5.865], [10.075, 4.622, 11.553], [5.105, 9.054, 16.671], [4.963, 1.64, 9.368], [2.177, 0.894, 9.55], [5.875, 2.416, 5.584], [7.478, 7.368, 6.412], [3.532, 6.531, 6.415], [8.811, 2.454, 8.495], [5.157, 10.095, 15.411], [6.568, 6.095, 6.949], [8.805, 3.732, 9.43], [2.541, 9.075, 10.62], [2.275, 1.59, 11.104], [2.935, 6.519, 7.935], [3.509, 4.951, 9.928], [10.207, 0.818, 5.527], [3.209, 9.513, 6.398], [3.816, 2.417, 10.209], [8.972, 8.502, 11.314], [8.043, 8.295, 15.16], [3.306, 0.585, 11.991], [8.984, 1.147, 9.392], [2.65, 5.409, 5.601], [6.499, 6.269, 8.57], [6.224, 2.083, 10.333], [4.184, 0.282, 6.023], [2.167, 3.931, 6.142], [1.163, 5.82, 9.886], [8.343, 9.506, 8.04], [10.048, 2.59, 7.475], [7.686, 6.788, 9.557], [6.153, 2.127, 13.264], [9.527, 10.202, 8.937], [7.818, 5.669, 10.681], [0.786, 3.398, 5.438], [3.633, 3.804, 11.028], [2.074, 9.943, 11.963], [9.819, 9.46, 10.324], [2.225, 3.192, 11.645], [0.491, 5.962, 11.403], [2.064, 4.099, 7.776], [3.106, 10.054, 9.426], [1.649, 9.014, 13.189], [1.741, 9.798, 5.803], [8.65, 4.327, 10.91], [8.673, 8.107, 7.245], [3.147, 9.31, 8.0], [9.998, 7.26, 11.471], [3.648, 10.252, 14.868], [7.775, 9.584, 14.13], [3.262, 2.797, 5.737], [2.335, 5.307, 8.847], [7.599, 8.112, 10.498], [8.484, 9.192, 12.716], [6.252, 2.846, 11.814], [7.577, 4.628, 15.424], [0.245, 10.005, 6.337], [4.018, 2.696, 24.671], [2.506, 3.665, 17.904], [7.86, 2.794, 20.804], [1.576, 2.695, 24.731], [8.975, 0.926, 20.585], [2.725, 4.444, 24.306], [9.226, 7.944, 22.717], [9.112, 4.274, 17.132], [0.137, 6.194, 23.207], [9.266, 9.7, 24.667], [2.658, 6.063, 20.749], [7.787, 6.111, 20.695], [2.539, 4.736, 15.259], [2.624, 9.69, 20.794], [0.022, 2.563, 16.97], [9.266, 2.699, 24.67], [6.824, 2.697, 24.724], [2.724, 0.944, 24.305], [6.505, 0.947, 22.906], [4.955, 3.552, 16.105], [7.971, 4.446, 24.298], [3.737, 4.48, 20.675], [1.576, 9.693, 24.73], [0.139, 2.696, 23.201], [9.228, 0.953, 22.714], [0.991, 2.549, 19.14], [3.686, 0.984, 20.555], [6.645, 6.502, 13.656], [10.321, 0.855, 19.094], [5.102, 4.413, 19.126], [2.725, 7.943, 24.307], [7.855, 9.67, 20.823], [3.487, 8.048, 17.364], [5.387, 6.197, 23.197], [6.501, 4.447, 22.907], [7.972, 7.946, 24.299], [0.019, 8.126, 15.892], [6.369, 2.677, 19.473], [3.978, 0.947, 22.719], [7.515, 0.971, 19.114], [6.825, 6.197, 24.723], [4.018, 9.699, 24.677], [1.262, 9.708, 19.252], [3.976, 7.95, 22.72], [3.61, 7.821, 20.641], [7.974, 0.947, 24.297], [1.253, 0.946, 22.915], [0.14, 9.694, 23.2], [5.196, 6.234, 21.032], [9.109, 4.505, 20.581], [10.241, 6.222, 21.071], [5.387, 2.696, 23.198], [9.957, 2.814, 14.296], [2.109, 9.555, 17.214], [5.122, 2.671, 21.088], [1.251, 4.447, 22.92], [1.578, 6.194, 24.738], [4.021, 6.197, 24.674], [10.408, 9.585, 20.985], [6.826, 9.697, 24.725], [10.139, 8.209, 18.694], [7.499, 7.958, 18.977], [9.222, 4.452, 22.715], [3.974, 4.45, 22.717], [9.266, 6.196, 24.678], [2.35, 7.928, 19.03], [1.253, 7.941, 22.918], [6.384, 9.744, 19.418], [5.387, 9.697, 23.201], [6.348, 6.184, 19.342], [2.557, 2.867, 20.533], [6.503, 7.948, 22.908], [1.023, 6.215, 14.733], [9.18, 8.204, 17.09], [0.987, 0.696, 11.732], [8.15, 2.481, 16.44], [0.496, 0.444, 15.289], [10.499, 5.235, 16.104], [8.331, 0.537, 14.682], [10.404, 2.689, 20.974], [1.405, 6.002, 12.752], [5.722, 1.0, 15.99], [2.476, 7.482, 15.57], [9.431, 6.268, 13.919], [3.517, 4.434, 16.677], [9.744, 1.681, 15.512], [2.297, 0.947, 19.035], [8.555, 9.783, 17.158], [9.053, 7.89, 20.574], [5.159, 9.704, 21.018], [5.079, 1.0, 19.113], [7.9, 6.331, 14.759], [8.267, 6.542, 16.87], [4.948, 7.885, 19.036], [7.604, 4.425, 18.701], [10.21, 4.245, 18.887], [4.06, 6.032, 17.215], [6.528, 2.537, 15.158], [6.154, 9.665, 14.177], [1.878, 9.47, 15.151]]}, "structure_after_r2SCAN": {"cell_angstrom": [10.5, 10.5, 30.0], "elements": "O O O O O Si Si O O O O O O O Si O O Si O O O Si Si Si Si O O Si O O O Si O Si O O O O O O O Si O O O Si O Si O O Si Si O O Si O Si O O Si Si O O O Si O Si O O Si O Si O O O O Hf Hf O Hf Hf O O O O O O O O Hf O O Hf Hf O Hf O Hf Hf O O O Hf O Hf Hf O Hf O Hf O O O O Hf O Hf Hf O Hf O Hf O Hf O O O O O O O O O O O O O O O Hf Hf Hf O O Zr Mo O O O O O O O O O O Mo Mo O O Zr O O Mo O O O O O Zr O Zr", "tags": "0001000011000001111000010111010011111001001001101011111011010011100111102112122122111112222121222111112112221121221212221112111222121122212121121111111111111111111111111111", "positions_angstrom": [[8.595, 2.858, 5.262], [7.49, 2.323, 7.573], [4.572, 2.184, 7.857], [5.006, 3.812, 11.894], [8.938, 7.068, 8.514], [7.246, 3.088, 6.164], [4.482, 1.883, 6.268], [7.182, 4.684, 6.446], [7.738, 3.442, 11.899], [4.712, 0.048, 9.489], [0.291, 10.341, 7.927], [3.583, 8.041, 5.811], [9.866, 8.601, 6.221], [5.073, 6.066, 6.375], [10.054, 2.414, 5.865], [10.082, 4.567, 11.519], [5.466, 8.82, 16.5], [4.975, 1.624, 9.341], [2.171, 0.812, 9.626], [5.875, 2.416, 5.584], [7.478, 7.368, 6.412], [3.532, 6.531, 6.415], [8.811, 2.454, 8.495], [5.454, 9.917, 15.298], [6.568, 6.095, 6.949], [8.772, 3.74, 9.412], [2.651, 8.959, 10.583], [2.299, 1.446, 11.192], [2.935, 6.519, 7.935], [3.434, 4.9, 10.0], [10.207, 0.818, 5.527], [3.209, 9.513, 6.398], [3.824, 2.36, 10.203], [9.079, 8.427, 11.253], [8.376, 8.067, 15.16], [3.398, 0.453, 12.002], [8.994, 1.148, 9.402], [2.65, 5.409, 5.601], [6.499, 6.269, 8.57], [6.262, 2.085, 10.249], [4.184, 0.282, 6.023], [2.167, 3.931, 6.142], [1.089, 5.773, 9.764], [8.343, 9.506, 8.04], [10.048, 2.59, 7.475], [7.69, 6.78, 9.553], [6.298, 1.857, 13.111], [9.527, 10.202, 8.937], [7.824, 5.668, 10.686], [0.786, 3.398, 5.438], [3.612, 3.711, 11.058], [2.214, 9.758, 11.962], [9.879, 9.432, 10.286], [2.247, 3.036, 11.717], [0.533, 5.872, 11.304], [2.064, 4.099, 7.776], [3.147, 10.01, 9.431], [1.912, 8.715, 13.131], [1.741, 9.798, 5.803], [8.637, 4.314, 10.897], [8.673, 8.107, 7.245], [3.147, 9.31, 8.0], [10.099, 7.192, 11.391], [3.958, 10.135, 14.758], [8.026, 9.318, 14.12], [3.262, 2.797, 5.737], [2.335, 5.307, 8.847], [7.654, 8.099, 10.506], [8.728, 9.036, 12.708], [6.277, 2.753, 11.765], [8.139, 4.258, 15.247], [0.245, 10.005, 6.337], [4.817, 2.343, 24.418], [3.092, 3.146, 17.407], [8.63, 2.467, 20.567], [2.375, 2.342, 24.479], [9.737, 0.604, 20.36], [3.525, 4.091, 24.053], [10.025, 7.591, 22.464], [9.71, 3.908, 16.92], [0.936, 5.841, 22.954], [10.066, 9.346, 24.415], [3.447, 5.717, 20.546], [8.565, 5.817, 20.393], [2.964, 4.484, 14.834], [3.408, 9.36, 20.566], [0.552, 2.199, 16.726], [10.065, 2.346, 24.417], [7.624, 2.343, 24.472], [3.524, 0.591, 24.052], [7.304, 0.594, 22.654], [5.475, 3.351, 15.604], [8.771, 4.093, 24.046], [4.538, 4.152, 20.427], [2.375, 9.34, 24.477], [0.938, 2.343, 22.948], [10.027, 0.6, 22.461], [1.728, 2.206, 18.865], [4.432, 0.66, 20.294], [6.951, 6.235, 13.746], [11.049, 0.518, 18.848], [5.863, 4.097, 18.851], [3.524, 7.59, 24.054], [8.619, 9.33, 20.586], [4.007, 7.631, 17.143], [6.186, 5.844, 22.944], [7.3, 4.094, 22.655], [8.771, 7.592, 24.046], [0.444, 7.739, 15.755], [7.146, 2.348, 19.218], [4.777, 0.594, 22.467], [8.266, 0.641, 18.921], [7.624, 5.844, 24.47], [4.817, 9.346, 24.424], [1.974, 9.369, 19.073], [4.776, 7.597, 22.468], [4.384, 7.478, 20.397], [8.774, 0.594, 24.044], [2.053, 0.592, 22.663], [0.94, 9.341, 22.948], [5.997, 5.885, 20.788], [9.88, 4.184, 20.33], [11.012, 5.88, 20.821], [6.187, 2.343, 22.946], [10.21, 2.383, 14.148], [2.595, 9.166, 17.069], [5.897, 2.34, 20.83], [2.051, 4.094, 22.667], [2.377, 5.841, 24.485], [4.82, 5.844, 24.421], [11.167, 9.258, 20.773], [7.625, 9.344, 24.472], [10.783, 7.908, 18.476], [8.222, 7.688, 18.687], [10.022, 4.099, 22.462], [4.773, 4.097, 22.464], [10.066, 5.842, 24.426], [3.019, 7.565, 18.873], [2.052, 7.588, 22.666], [7.14, 9.444, 19.191], [6.186, 9.344, 22.949], [7.082, 5.843, 19.061], [3.337, 2.572, 20.188], [7.302, 7.594, 22.656], [1.423, 6.009, 14.505], [9.644, 7.936, 16.979], [1.076, 0.48, 11.849], [8.6, 2.146, 16.423], [0.704, -0.058, 15.121], [11.003, 4.902, 15.836], [8.492, 0.323, 14.633], [11.186, 2.348, 20.726], [1.616, 5.84, 12.512], [6.066, 0.801, 15.881], [2.942, 7.203, 15.355], [9.774, 6.124, 13.808], [3.981, 4.079, 16.199], [10.103, 1.291, 15.423], [3.029, 0.593, 18.809], [9.196, 9.582, 17.006], [9.8, 7.552, 20.349], [5.931, 9.312, 20.762], [5.83, 0.653, 18.878], [8.299, 6.029, 14.732], [8.724, 6.208, 16.748], [5.635, 7.429, 18.727], [8.348, 4.092, 18.527], [10.938, 3.898, 18.623], [4.464, 5.616, 16.932], [7.056, 2.152, 14.917], [6.416, 9.396, 14.085], [2.283, 9.184, 15.059]]}, "run_times": ["melt and quench of 2 cells with the learned potential PET-MAD, 64 runs (172 atoms): 2,144 to 6,633 s each on 4 vCPUs (AMD EPYC, Intel Xeon).", "r²SCAN relaxation, 127 runs (172 atoms): 118 to 975 s each on 16 vCPUs (AMD EPYC, Intel Xeon).", "HSE06 single point, 4 runs (172 atoms): 532 to 841 s each on 16 vCPUs (AMD EPYC)."]}